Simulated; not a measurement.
{"formula": "KCr5Te8", "space_group": "C2/m", "property": "magnetic ground state among collinear orders", "method": {"name": "r²SCAN+rVV10", "program": "dft", "known_error": "On metals of V to Ni other than oxides and halides in our tests, it told rightly whether a magnet has a net moment or is an antiferromagnet in 82 of 96, made strong magnets' net moments 14% too large on average, and gave moments to 13 of 22 that have no magnetic order. Its competing phases and elements may have used one too. Put on one zero, their energies agreed within 0.13 meV per atom in nine of ten, but about one magnetic run in fifty ended in another state."}, "notes": ["The moments are spins alone, and a site's is that within a sphere whose radius is about 0.4 of its atom's shortest bond.", "A label such as Cr1 counts that element's sites, in the structure's order.", "The values with spin–orbit coupling rest on a further run, with no atom moved and the spins started along c. All the others leave it out.", "The polarisation is averaged over about 0.1 eV.", "Moments that are too large can reverse the polarisation's sign, as they do in iron.", "In our tests, without rVV10, r²SCAN made most magnetic metals' net moments too large, a few by over half. A weak moment can be several times too large, and even a large one may not be real.", "r²SCAN's large moments on Cr made several metals' volumes over 5% too large in our tests."], "caution": "Some of these results are doubtful; see the notes after them.", "structure": {"cell": {"a": 20.416, "b": 3.983, "c": 9.587, "beta": 104.84}, "sites": [["K", "2a", 0, 0, 0], ["Cr", "2d", 0, 0.5, 0.5], ["Cr", "4i", 0.158, 0, 0.4792], ["Cr", "4i", 0.2043, 0, 0.8319], ["Te", "4i", 0.0738, 0, 0.6585], ["Te", "4i", 0.2616, 0, 0.3436], ["Te", "4i", 0.3307, 0, 0.0078], ["Te", "4i", 0.4149, 0, 0.6795]], "relaxed_in": "r²SCAN+rVV10", "starting_structure": "a calculated one from the Materials Project"}, "values": {"magnetic_order": "ferromagnetic", "kind_of_order_is_decided_in_this_method": true, "net_moment_μB_per_formula_unit": 15.0, "magnetisation_T": 0.46, "site_moments_μB": {"Cr1": 3.16, "Cr2": 3.2, "Cr3": 3.19, "Te1": -0.17, "Te2": -0.16, "Te3": -0.21, "Te4": -0.18}, "spin_polarisation_at_fermi_level_percent": 98, "with_spin_orbit": {"sizes_of_spin_moments_μB": {"Cr": 3.2, "Te": 0.17}, "net_spin_moment_μB_per_formula_unit": 15.17}, "without_it_on_the_same_k_points": {"sizes_of_spin_moments_μB": {"Cr": 3.19, "Te": 0.18}, "net_spin_moment_μB_per_formula_unit": 15.01}, "list_of_orders": [{"order": "parallel spins", "energy_meV_per_magnetic_atom": 0}, {"order": "spins opposed in none of the Cr2–Cr3 pairs at 3.27 Å, none of the Cr1–Cr2 pairs at 3.84 Å, none of the Cr3–Cr3 pairs at 3.84 Å, all of the Cr2–Cr2 pairs at 4.18 Å, none of the Cr1–Cr3 pairs at 4.97 Å and none of the Cr2–Cr3 pairs at 5.15 Å", "energy_meV_per_magnetic_atom": 15.0}, {"order": "spins opposed in all of the Cr2–Cr3 pairs at 3.27 Å, none of the Cr1–Cr2 pairs at 3.84 Å, none of the Cr3–Cr3 pairs at 3.84 Å, all of the Cr2–Cr2 pairs at 4.18 Å, all of the Cr1–Cr3 pairs at 4.97 Å and all of the Cr2–Cr3 pairs at 5.15 Å", "energy_meV_per_magnetic_atom": 21}]}, "ground_state": {"method": "r²SCAN+rVV10", "program": "dft", "energy_above_hull_meV_per_atom": 0}, "notes_on_the_results": {"notes": ["By their coarse meshes of k-points, the list's energies can be several meV off.", "This is the lowest state found from 28 collinear starts. The list's distances and energies, per Cr, are from rougher runs with fewer k-points, on the structure relaxed from parallel spins. With the two compared states relaxed and with the full k-points, the best other state lies 13.8 meV per Cr higher. The list leaves out further states, from +23 up.", "The minority spin has a gap of 0.88 eV, with the Fermi level within 0.05 eV of its lower edge."]}}